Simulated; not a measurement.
{"formula": "BeZnSn2As4", "space_group": "I-4", "property": "infrared spectrum", "method": {"name": "r²SCAN, from the harmonic vibrations at Γ and the Born charges", "program": "dft", "known_error": "In our tests of r²SCAN on 200 measured infrared and Raman lines of 41 crystals, half of the frequencies were within 1.6% and nine in ten within 7%, soft ones worst, but no intensity was compared with a measurement."}, "notes": ["By symmetry, the optical modes are 3A, seen in Raman spectra alone; and 6B + 6E, seen in both Raman and infrared spectra.", "The lines are at their harmonic, transverse frequencies. Stability away from Γ wasn't calculated. Only some are described one by one, mostly the strongest. Intensities are areas, averaged over directions and for a mole of the formula as it's written. A relative one has the largest as 100. Brackets give the direction of the field that is absorbed. Only the main shares of the kinetic energy are given. A line with no motion named may still stretch bonds.", "The values leave out spin–orbit coupling.", "The remaining notes are on the crystal's structure and ground state.", "With spin–orbit coupling a gap in r²SCAN is usually too narrow, so it needn't be nearer the real one than the gap without."], "structure": {"cell": {"a": 5.73, "c": 11.554}, "sites": [["Be", "2a", 0, 0, 0], ["Zn", "2c", 0, 0.5, 0.25], ["Sn", "2b", 0, 0, 0.5], ["Sn", "2d", 0, 0.5, 0.75], ["As", "8g", 0.2119, 0.2363, 0.1197]], "relaxed_in": "r²SCAN", "starting_structure": "a calculated one from the Open Quantum Materials Database"}, "values": {"infrared_active_lines": 12, "strongest_line_cm-1": 451, "its_intensity_km_per_mol": 510, "total_intensity_km_per_mol": 1554, "highest_polar_longitudinal_frequency_cm-1": 502, "lines": [{"frequency_cm-1": 75, "symmetry": "E (⊥ c)", "relative_intensity": 0, "raman_active": true, "kinetic_energy": "Sn 48%, As 39%"}, {"frequency_cm-1": 109, "symmetry": "E (⊥ c)", "relative_intensity": 5, "raman_active": true, "kinetic_energy": "As 45%, Zn 29%, Sn 24%"}, {"frequency_cm-1": 109, "symmetry": "B (∥ c)", "relative_intensity": 3, "raman_active": true, "kinetic_energy": "Sn 52%, As 42%"}, {"frequency_cm-1": 199, "symmetry": "E (⊥ c)", "relative_intensity": 19, "raman_active": true, "kinetic_energy": "As 38%, Zn 33%, Sn 27%"}, {"frequency_cm-1": 214, "symmetry": "B (∥ c)", "relative_intensity": 6, "raman_active": true, "kinetic_energy": "As 42%, Sn 40%, Zn 17%"}, {"frequency_cm-1": 222, "symmetry": "E (⊥ c)", "relative_intensity": 4, "raman_active": true, "kinetic_energy": "As 63%, Sn 31%"}, {"frequency_cm-1": 226, "symmetry": "B (∥ c)", "relative_intensity": 45, "raman_active": true, "kinetic_energy": "As 60%, Sn 27%"}, {"frequency_cm-1": 230, "symmetry": "E (⊥ c)", "relative_intensity": 71, "raman_active": true, "kinetic_energy": "As 59%, Sn 32%"}, {"frequency_cm-1": 451, "symmetry": "E (⊥ c)", "relative_intensity": 100, "raman_active": true, "kinetic_energy": "Be 93%", "motion": "stretches Be–As"}, {"frequency_cm-1": 497, "symmetry": "B (∥ c)", "relative_intensity": 49, "raman_active": true, "kinetic_energy": "Be 93%", "motion": "stretches Be–As"}], "all_absorbing_lines_cm-1": [75, 90, 109, 109, 199, 214, 222, 226, 230, 243, 451, 497], "their_relative_intensities": [0, 1, 5, 3, 19, 6, 4, 45, 71, 2, 100, 49]}, "ground_state": {"method": "r²SCAN", "program": "dft", "energy_above_hull_meV_per_atom": 5, "magnetic_order": "none"}, "notes_on_the_results": {"notes": ["The Born charges, as means over directions and each element's atoms, are 1.24 for Be, 1.81 for Zn, 2.34 for Sn and −1.93 for As.", "The remaining notes are on the crystal's structure and ground state.", "At its size, the gap in r²SCAN is typically 20 to 40% too narrow, by our tests, and can be under half the real one."]}, "run_times": {"this_property": ["r²SCAN DFPT Γ-point phonons, permittivity and Born charges with their ground state (8 atoms, 200 k-points, 2,240-point k-mesh for the field's response in a reduced basis): 8.4 min on 32 vCPUs (AMD EPYC)."]}}